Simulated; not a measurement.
{"formula": "Fr2Li2SiO4", "space_group": "P-1", "property": "refractive index and optical absorption", "method": {"name": "r²SCAN by independent particles, moved to HSE06's gap, without excitons, local fields, phonons or spin–orbit coupling", "program": "dft", "known_error": "In our tests on 54 crystals with direct gaps over 1.2 eV, it missed the refractive index measured below the gap by 3% on average, while Abbe numbers were about a quarter too high, and absorption near the edge was often only half the measured."}, "notes": ["The remaining notes are on the crystal's structure and ground state.", "Nearly all the compounds of Fr from which the hull is built are copies of like elements' compounds, so a missing competing phase is likelier than usual.", "The gap in r²SCAN is typically 20 to 30% too narrow, by our tests."], "structure": {"cell": {"a": 5.597, "b": 5.826, "c": 9.632, "alpha": 83.44, "beta": 77.12, "gamma": 87.32}, "sites": [["Fr", "2i", 0.014, 0.1548, 0.2932], ["Fr", "2i", 0.2804, 0.7357, 0.02], ["Li", "2i", 0.1983, 0.5885, 0.4231], ["Li", "2i", 0.4362, 0.1884, 0.4405], ["Si", "2i", 0.3627, 0.3144, 0.6952], ["O", "2i", 0.152, 0.358, 0.5959], ["O", "2i", 0.2447, 0.2012, 0.8565], ["O", "2i", 0.4244, 0.8582, 0.3941], ["O", "2i", 0.4929, 0.4474, 0.301]], "relaxed_in": "r²SCAN", "starting_structure": "a guess, made by putting other elements into another crystal's structure, with its cell estimated from like compounds, by learned potentials and a fit to DFT's volumes"}, "values": {"refractive_index_at_long_wavelengths": 1.74, "electronic_permittivity": 3.02, "refractive_index_at_589_nm": 1.76, "refractive_index_at_589_nm_by_polarisation": {"at 50° from b": 1.74, "at 20° from a": 1.76, "at 41° from b": 1.77}, "birefringence_at_long_wavelengths": 0.02, "birefringence_at_589_nm": 0.022, "abbe_number": 49, "onset_of_direct_absorption_at_1_per_μm_eV": 5.48, "onset_above_band_gap_eV": 0.81, "onset_of_direct_absorption_at_10_per_μm_eV": 6.18, "direct_absorption_at_589_nm_per_μm": 0, "efficiency_of_an_ideal_solar_cell_0.5_μm_thick_by_direct_absorption_percent": 0.0}, "ground_state": {"method": "r²SCAN", "program": "dft", "energy_above_hull_meV_per_atom": 0, "magnetic_order": "none"}, "notes_on_the_results": {"notes": ["Every transition is moved up by 0.81 eV, which makes the least direct gap 4.81 eV, as in HSE06. The band gap in HSE06 is 4.67 eV, and without phonons nothing is absorbed between the two.", "The transition across r²SCAN's least direct gap, at Γ, is forbidden or nearly so: its Kane energy 2|p|²/m is under 0.01 eV. The first transition at that point whose mean Kane energy is 1 eV or more lies 0.81 eV higher.", "Direct absorption that is under 1 per μm, but can still matter in a thick piece, begins at the least direct gap of 4.81 eV.", "Some polarisation reaches 1 per μm at 5.24 eV, and at 5.74 eV all of them do, a spread of 0.50 eV. The first polarisation lies at 18° from a and the last at 37° from c, 85° apart.", "Up to 12 eV, the mean ε₂, smoothed by 0.1 eV, has a peak of 2.6 at 8.4 eV.", "The onsets share the error of HSE06's gap. In our tests on crystals other than halides to which it gave 4 to 6 eV, HSE06 missed 14 measured band gaps by 0.4 eV on average, nearly always too narrow, and 28 edges of absorption by as much, either way."]}, "run_times": {"this_property": ["HSE06 single point with band energies (18 atoms, 24 k-points, bands at 4 k-points): 25 s on 16 vCPUs (Intel Xeon).", "r²SCAN single point with independent-particle optics, 2 runs (18 atoms, 60 k-points): 21 s (1 k-point for the optics, 34 empty bands) and 3.6 min (62 empty bands, k·p interpolation between the k-points) on 16 vCPUs (Intel Xeon).", "Together these used 70 vCPU-minutes."]}}